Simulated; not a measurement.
{"formula": "CuRuF6", "space_group": "P-1", "property": "surface energy and band edges", "of": {"face": "(1 -1 1)", "termination": "half a plane of F, with 2 F at 1.26 Å and CuRu at 1.78 Å beneath it as cut"}, "method": {"name": "r²SCAN on a slab, with HSE06 for the band edges that are marked so", "program": "dft", "known_error": "Magnets with a gap are untested, and on ten faces of other crystals ionisation energies were on average 0.8 eV too low in r²SCAN and 0.4 eV off in HSE06, and up to 1.7 and 1.1 too low."}, "notes": ["The slab was started in the crystal's magnetic order, and no other was tried at the face.", "The moments are sizes, for each element's outermost atoms, however deep those lie. Each is within a sphere whose radius is about 0.4 of its atom's shortest bond, so a change in that bond at the face changes the value by that alone.", "The cut leaves half of one plane on each side, and a face that ends in a whole plane can have very different values.", "The cut breaks 7.2 Cu–F (1.92 Å) bonds per nm², for the two new faces together.", "The slab's atoms weren't shaken in DFT, so any distortion that orders the orbitals at the face may have been missed. In our tests with a U on six faces whose ions have a choice of orbitals, shaking lowered two surface energies, by 12 and 23%.", "The slab is bare and stoichiometric. A learned potential (PET-OMat) chose its cut and starting positions, from which r²SCAN relaxed it, with its middle held. A reconstruction may have been missed.", "The remaining notes are on the crystal's structure and ground state.", "r²SCAN can choose the wrong magnetic order, or give one to a crystal that really has none."], "caution": "Some of these results are doubtful; see the notes after them.", "structure": {"cell": {"a": 4.903, "b": 4.966, "c": 5.288, "alpha": 115.78, "beta": 90.05, "gamma": 117.91}, "sites": [["Cu", "1a", 0, 0, 0], ["Ru", "1f", 0.5, 0, 0.5], ["F", "2i", 0.1113, 0.8703, 0.26], ["F", "2i", 0.26, 0.8642, 0.7605], ["F", "2i", 0.4121, 0.5429, 0.2666]], "relaxed_in": "r²SCAN", "starting_structure": "a calculated one from the Open Quantum Materials Database", "slab": {"atoms": 80, "thickness_A": 17.9, "surface_cell": {"a": 7.21, "b": 7.7, "gamma": 94.0}}}, "values": {"surface_energy_J_per_m2": 0.33, "ionisation_energy_eV": 7.12, "electron_affinity_eV": 6.86, "ionisation_energy_hse06_eV": 8.45, "electron_affinity_hse06_eV": 5.93, "gap_at_face_eV": 0.26, "tensile_surface_stress_averaged_over_directions_N_per_m": 1.4, "outer_atoms_move_out_from_slab_middle_A": {"F": 0.13}, "moment_within_spheres_of_topmost_atoms_μB": {"Cu": 0.66, "Ru": 1.17}, "their_moment_within_spheres_in_the_crystal_μB": {"Cu": 0.73, "Ru": 1.19}}, "ground_state": {"method": "r²SCAN", "program": "dft", "energy_above_hull_meV_per_atom": 0, "magnetic_order": "ferromagnetic"}, "notes_on_the_results": {"notes": ["The surface stress isn't converged with thickness: a thinner slab gives 1.7 N/m.", "The remaining notes are on the crystal's structure and ground state.", "The crystal's relaxation began in space group R-3 with 8 atoms in the primitive cell, and didn't keep that symmetry.", "The gap depends on the magnetic order: on the k-points of the final runs in r²SCAN, an order with opposed spins at +3.1 meV per Cu or Ru atom has a gap about 0.4 eV wider than the given order's.", "Without a U, the gap in r²SCAN of a compound with moments on an open d shell can be several times too narrow.", "The ground state leaves out spin–orbit coupling, which is strong on Ru, and can change or remove the moments, and with them the order and any gap."]}, "run_times": {"this_property": ["The learned potential PET-OMat, first guess at the structure, which DFT may not use (16 atoms): 9 s on 4 vCPUs (Intel Xeon).", "The learned potential PET-OMat, screening and relaxations of candidate slabs, 4 runs: from 83 s (at most 96 atoms, 1 face) to 5.0 min (at most 96 atoms, 13 faces) on 16 vCPUs, summing to 12 min.", "r²SCAN relaxation in a fixed cell, 8 runs (spin-polarised, cell with vacuum): from 75 s (48 atoms, 25 k-points, 3 steps) to 4.2 min (48 atoms, 56 k-points, 7 steps) on 16 vCPUs (AMD EPYC), summing to 19 min.", "r²SCAN single point, 12 runs (spin-polarised): from 17 s (16 atoms, 144 k-points) to 5.6 min (80 atoms, 64 k-points, cell with vacuum) on 16 vCPUs (AMD EPYC), summing to 20 min.", "r²SCAN single point with band energies, 4 runs (spin-polarised): from 11 s (8 atoms, 6×6×6 k-mesh, bands at 1 k-point) to 6.2 min (80 atoms, 64 k-points, bands at 20 k-points, cell with vacuum) on 16 vCPUs (AMD EPYC), summing to 14 min.", "r²SCAN single point with band energies (8 atoms, 80 k-points, bands at 1 k-point, spin-polarised): 10 s on 4 vCPUs (AMD EPYC).", "HSE06 single point with band energies (8 atoms, 80 k-points, bands at 3 k-points, spin-polarised): 26 s on 16 vCPUs (AMD EPYC).", "HSE06 single point, 3 runs (spin-polarised, cell with vacuum): from 5.3 min (32 atoms, 20 k-points) to 6.2 min (48 atoms, 9 k-points) on 16 vCPUs (AMD EPYC), summing to 17 min.", "Together these used 22 vCPU-hours.", "These runs were for 3 cuts of its faces together."]}}